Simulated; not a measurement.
{"case": "Fe in place of Al or In at the interface of In₀.₅Al₀.₅As on InP(001)", "method": "The results below are calculated by density functional theory, and not measured. Each follows the name of its functional. The learned potential PET-MAD relaxed 100 starting structures. From its lowest and displacements of the best, r²SCAN in our DFT code (PAW, 500 eV, Gaussian smearing of 0.1 eV) relaxed 21 to 0.02 eV/Å on a shifted 3×3 k-mesh, and gave the listed sites' values on 7×7. The cell keeps the clean superlattice's size. HSE06, also in our DFT code, ran on the whole cell at r²SCAN's structures. Its value is its difference from r²SCAN on 2×2, added to r²SCAN's. Taking that on 2×2 with another shift instead moves the energies and shifts that are given by up to 0.01 eV. Band edges are the bulk crystal's in the same functional, placed in the cell by the potential at its atoms. A site has spin only where a moment is given, but HSE06 also allows it on the others that have no wide gap. Nothing has spin–orbit coupling.", "check_against_measurements": "Eight partition energies, of B, P and As between Si or Ge and SiGe and of Be and Zn at junctions on GaAs and InP, were compared with values worked out from measured concentrations, after scaling to the measured alloy where that differed. r²SCAN had the preferred side right in all eight and missed them by 0.05 eV (root mean square), and HSE06 by 0.07 eV, against 0.12 eV for guessing no preference. Arsenic was tested only against Ge, and the values on Si are means over two ordered alloys, of which that with 25% Ge gave P no preference. No measurement tested the segregation energies to the interface itself, the shifts, the offsets, any interstitial, any other dopant or host, or any other sort of junction.", "numerical_checks": "In 13 cases at such junctions, r²SCAN single points in VASP came within 0.02 eV of our DFT code's for one segregation energy each and any shift, and a finer k-mesh moved those by up to 0.02 eV. A longer search found no lower site for that energy. In eight more, with Li, Na, Cu, Br, Tl, Pb, Sc and Cd, r²SCAN in VASP came within 0.03 eV.", "limits": "This is one ordered interface at 0 K, with one dopant atom in each cell. It has no steps, dislocations, vacancies, clusters or second phases, which can dominate a real sample, and nothing tests whether so much of the dopant would dissolve.", "interface": "Calculated figures here are r²SCAN's, unless another method is named. The cell is a coherent (001) superlattice of 28 Å of InP and 31 Å of In₀.₅Al₀.₅As, in the zinc-blende structure, at r²SCAN's lattice constant of InP (a = 5.907 Å). The In₀.₅Al₀.₅As is stretched by 0.4% in the plane. The In₀.₅Al₀.₅As is an ordered stand-in for the random alloy, in which every As has two In and two Al neighbours. Its cations have the CuAu order, along an axis in the interface's plane. At both interfaces the InP ends in In, which bonds to As. The atoms and the period were relaxed in r²SCAN from the ideal lattice's sites. No intermixed or stepped interface was tried, and there are no dislocations.", "definitions": "The segregation energy is that of the cell with Fe on the lowest site found at the interface, less that with it on the lowest found in one side's interior, both in place of Al or In. It is negative where the dopant prefers the interface, which reaches from about 4.0 Å under the boundary to 3.0 Å over it. The boundary is the height at which InP, below, meets In₀.₅Al₀.₅As. The energies in sites count from that lowest site at the interface. Every cell is neutral and has one dopant, so in an interior too the dopants form a sheet. Its carriers can pass to the other side, 1 to 2 nm away, so that reference isn't a bulk crystal's at a set Fermi level. The shift is the rise that the dopant gives to the bands of In₀.₅Al₀.₅As against those of InP, from the electrostatic potential at each side's deep atoms, followed along its slope to the boundary. Only one of the cell's two interfaces is doped. An offset is the edge of In₀.₅Al₀.₅As less that of InP. Sites that replace different atoms are compared at the chemical potentials that the crystals InP, InAs and AlAs set. It wasn't tried in place of P or As or as an interstitial, where it may lie lower.", "warnings": ["There is no value at a lower density, so how far the results are from a lone dopant's is untested."], "dopant_density_in_1e14_per_cm2": 1.43, "segregation_energy_eV": {"from the interior of InP": {"r2SCAN": -0.03, "HSE06": -0.03}, "from the interior of In₀.₅Al₀.₅As": {"r2SCAN": -0.12, "HSE06": -0.11}}, "band_offset_shift_eV": {"r2SCAN": -0.02, "HSE06": -0.01}, "lowest_site_at_the_interface": {"relaxed_in": "r2SCAN", "place": "the third atomic layer of InP", "sort": "in place of In", "height_over_the_boundary_A": -3.8, "neighbours": "4 P at 2.38 Å", "replaces_atom": 65, "moment_muB": {"r2SCAN": 5.0}}, "partition_energy_eV": {"inside In₀.₅Al₀.₅As less inside InP": {"r2SCAN": 0.09, "HSE06": 0.08}}, "band_offsets_eV": {"r2SCAN": {"clean": {"valence": 0.15, "conduction": 0.27}, "doped": {"valence": 0.13, "conduction": 0.25}}, "HSE06": {"clean": {"valence": 0.19, "conduction": 0.25}, "doped": {"valence": 0.18, "conduction": 0.24}}}, "sites": [{"relaxed_in": "r2SCAN", "place": "the interior of InP", "sort": "in place of In", "height_over_the_boundary_A": -15.6, "neighbours": "4 P at 2.38 Å", "replaces_atom": 33, "moment_muB": {"r2SCAN": 5.0}, "counts_as_the_interface": false, "energy_eV": {"r2SCAN": 0.03, "HSE06": 0.03}}, {"relaxed_in": "r2SCAN", "place": "the seventh atomic layer of InP", "sort": "in place of In", "height_over_the_boundary_A": -9.7, "neighbours": "4 P at 2.38 Å", "replaces_atom": 49, "moment_muB": {"r2SCAN": 5.0}, "counts_as_the_interface": false, "energy_eV": {"r2SCAN": 0.03}}, {"relaxed_in": "r2SCAN", "place": "the third atomic layer of InP", "sort": "in place of In", "height_over_the_boundary_A": -3.8, "neighbours": "4 P at 2.38 Å", "replaces_atom": 65, "moment_muB": {"r2SCAN": 5.0}, "counts_as_the_interface": true, "energy_eV": {"r2SCAN": 0.0, "HSE06": 0.0}, "band_offset_shift_eV": {"r2SCAN": -0.02, "HSE06": -0.01}}, {"relaxed_in": "r2SCAN", "place": "the first atomic layer of InP", "sort": "in place of In", "height_over_the_boundary_A": -0.8, "neighbours": "2 P at 2.37 Å and 2 As at 2.46 Å", "replaces_atom": 73, "moment_muB": {"r2SCAN": 5.0}, "counts_as_the_interface": true, "energy_eV": {"r2SCAN": 0.04, "HSE06": 0.03}, "band_offset_shift_eV": {"r2SCAN": -0.02, "HSE06": -0.02}}, {"relaxed_in": "r2SCAN", "place": "the first atomic layer of InP", "sort": "in place of In", "height_over_the_boundary_A": -0.8, "neighbours": "2 P at 2.37 Å and 2 As at 2.47 Å", "replaces_atom": 75, "moment_muB": {"r2SCAN": 5.0}, "counts_as_the_interface": true, "energy_eV": {"r2SCAN": 0.1}, "band_offset_shift_eV": {"r2SCAN": -0.01}}, {"relaxed_in": "r2SCAN", "place": "the second atomic layer of In₀.₅Al₀.₅As", "sort": "in place of Al", "height_over_the_boundary_A": 2.3, "neighbours": "4 As at 2.44 to 2.45 Å", "replaces_atom": 83, "moment_muB": {"r2SCAN": 5.0}, "counts_as_the_interface": true, "energy_eV": {"r2SCAN": 0.12}, "band_offset_shift_eV": {"r2SCAN": 0.02}}, {"relaxed_in": "r2SCAN", "place": "the interior of In₀.₅Al₀.₅As", "sort": "in place of In", "height_over_the_boundary_A": 14.0, "neighbours": "4 As at 2.46 Å", "replaces_atom": 113, "moment_muB": {"r2SCAN": 5.0}, "counts_as_the_interface": false, "energy_eV": {"r2SCAN": 0.17}}, {"relaxed_in": "r2SCAN", "place": "the interior of In₀.₅Al₀.₅As", "sort": "in place of Al", "height_over_the_boundary_A": 14.0, "neighbours": "4 As at 2.45 Å", "replaces_atom": 115, "moment_muB": {"r2SCAN": 5.0}, "counts_as_the_interface": false, "energy_eV": {"r2SCAN": 0.12, "HSE06": 0.11}}], "change_in_an_electrons_potential_energy": {"about": "In r²SCAN, with the dopant on that lowest site: the median over the other atoms in slices of 4 Å, against the deep atoms of InP.", "height_over_the_boundary_A": [-26, -22, -19, -14, -10, -6, -2, 2, 6, 10, 14, 18, 22, 26, 29], "eV": [0.0, 0.0, 0.0, 0.0, 0.01, 0.03, 0.02, 0.0, -0.01, -0.01, -0.01, -0.01, -0.01, -0.01, 0.0]}, "structures": {"about": "Cartesian positions in Å, both relaxed in r²SCAN. The doped one has the lowest site at the interface, and began from PET-MAD's relaxed structure. Atoms count from 1.", "cell": [[8.3534, 0.0, 0.0], [0.0, 8.3534, 0.0], [0.0, 0.0, 59.0332]], "boundary_z": 28.12, "clean": ["In 0.000 0.000 0.766", "In 4.176 4.177 0.767", "In 4.176 0.000 0.718", "In 0.000 4.177 0.719", "P 2.099 0.019 2.221", "P 6.276 4.196 2.221", "P 6.253 -0.020 2.221", "P 2.077 4.157 2.221", "In 2.088 2.088 3.719", "In 6.265 6.265 3.718", "In 2.088 6.265 3.680", "In 6.264 2.088 3.680", "P 4.185 2.090 5.176", "P 0.009 6.267 5.176", "P 4.167 6.262 5.176", "P -0.010 2.085 5.176", "In 0.000 -0.001 6.655", "In 4.176 4.176 6.655", "In 4.176 -0.001 6.650", "In 0.000 4.176 6.650", "P 2.089 0.001 8.129", "P 6.266 4.178 8.129", "P 6.264 -0.003 8.129", "P 2.087 4.174 8.129", "In 2.088 2.087 9.608", "In 6.265 6.264 9.608", "In 2.088 6.264 9.604", "In 6.265 2.088 9.604", "P 4.177 2.088 11.083", "P 0.001 6.264 11.083", "P 4.176 6.264 11.083", "P -0.001 2.087 11.083", "In 0.000 -0.001 12.560", "In 4.176 4.176 12.560", "In 4.176 -0.001 12.559", "In 0.000 4.176 12.560", "P 2.088 -0.001 14.036", "P 6.265 4.176 14.036", "P 6.265 -0.001 14.036", "P 2.088 4.176 14.036", "In 2.088 2.087 15.513", "In 6.265 6.264 15.513", "In 2.088 6.264 15.513", "In 6.265 2.087 15.513", "P 4.176 2.086 16.990", "P -0.001 6.263 16.990", "P 4.177 6.265 16.990", "P 0.000 2.088 16.990", "In 0.000 -0.001 18.464", "In 4.176 4.176 18.464", "In 4.176 -0.001 18.468", "In 0.000 4.176 18.468", "P 2.086 -0.002 19.943", "P 6.263 4.175 19.943", "P 6.267 0.000 19.943", "P 2.090 4.177 19.943", "In 2.088 2.088 21.418", "In 6.264 6.264 21.417", "In 2.088 6.264 21.422", "In 6.265 2.088 21.422", "P 4.174 2.079 22.897", "P -0.003 6.255 22.897", "P 4.179 6.274 22.897", "P 0.002 2.097 22.897", "In -0.001 0.000 24.354", "In 4.176 4.176 24.354", "In 4.176 0.000 24.392", "In -0.001 4.176 24.392", "P 2.068 -0.012 25.852", "P 6.245 4.165 25.852", "P 6.284 0.011 25.852", "P 2.107 4.188 25.852", "In 2.088 2.088 27.306", "In 6.265 6.265 27.306", "In 2.088 6.265 27.354", "In 6.265 2.089 27.354", "As 4.153 1.977 28.913", "As -0.024 6.154 28.913", "As 4.200 6.378 28.913", "As 0.023 2.201 28.913", "In -0.002 0.001 30.344", "In 4.175 4.177 30.344", "Al 4.175 0.001 30.388", "Al -0.001 4.178 30.387", "As 2.166 -0.110 31.831", "As 6.343 4.067 31.831", "As 6.185 0.112 31.831", "As 2.008 4.288 31.831", "In 2.087 2.089 33.275", "In 6.264 6.266 33.275", "Al 2.087 6.266 33.315", "Al 6.264 2.090 33.315", "As 4.255 1.998 34.761", "As 0.078 6.175 34.761", "As 4.096 6.358 34.762", "As -0.080 2.182 34.761", "In -0.001 0.002 36.224", "In 4.175 4.178 36.224", "Al 4.176 0.001 36.229", "Al -0.001 4.178 36.229", "As 2.175 -0.090 37.692", "As 6.352 4.086 37.692", "As 6.176 0.093 37.692", "As 1.999 4.270 37.692", "In 2.087 2.089 39.155", "In 6.264 6.266 39.155", "Al 2.087 6.266 39.159", "Al 6.264 2.089 39.159", "As 4.264 2.000 40.622", "As 0.087 6.177 40.622", "As 4.087 6.356 40.622", "As -0.089 2.179 40.622", "In -0.001 0.001 42.087", "In 4.175 4.178 42.088", "Al 4.176 0.002 42.088", "Al -0.001 4.178 42.088", "As 2.177 -0.088 43.553", "As 6.353 4.088 43.553", "As 6.175 0.091 43.553", "As 1.998 4.267 43.553", "In 2.087 2.090 45.018", "In 6.264 6.266 45.018", "Al 2.087 6.266 45.018", "Al 6.264 2.089 45.018", "As 4.265 2.001 46.483", "As 0.089 6.177 46.483", "As 4.086 6.354 46.484", "As -0.090 2.177 46.484", "In -0.001 0.000 47.951", "In 4.176 4.177 47.951", "Al 4.176 0.001 47.947", "Al -0.001 4.177 47.947", "As 2.179 -0.087 49.414", "As 6.356 4.089 49.414", "As 6.173 0.089 49.414", "As 1.996 4.266 49.414", "In 2.088 2.089 50.882", "In 6.264 6.266 50.881", "Al 2.088 6.266 50.877", "Al 6.264 2.089 50.877", "As 4.268 2.009 52.344", "As 0.091 6.186 52.344", "As 4.085 6.345 52.344", "As -0.092 2.168 52.344", "In 0.000 0.000 53.831", "In 4.176 4.177 53.831", "Al 4.176 0.000 53.791", "Al -0.001 4.177 53.791", "As 2.198 -0.079 55.275", "As 6.375 4.098 55.275", "As 6.154 0.079 55.275", "As 1.977 4.256 55.275", "In 2.088 2.089 56.762", "In 6.265 6.265 56.762", "Al 2.088 6.265 56.719", "Al 6.265 2.088 56.719", "As 4.288 2.112 58.193", "As 0.112 6.289 58.193", "As 4.064 6.241 58.193", "As -0.112 2.065 58.193"], "doped": ["In -0.012 -0.090 0.731", "In 4.165 4.087 0.730", "In 4.165 -0.090 0.683", "In -0.012 4.087 0.683", "P 2.088 -0.070 2.188", "P 6.265 4.106 2.188", "P 6.242 -0.109 2.188", "P 2.065 4.068 2.188", "In 2.077 1.999 3.689", "In 6.253 6.175 3.689", "In 2.077 6.175 3.651", "In 6.253 1.999 3.651", "P 4.174 2.001 5.150", "P -0.002 6.177 5.149", "P 4.156 6.172 5.150", "P -0.021 1.997 5.149", "In -0.011 -0.090 6.631", "In 4.165 4.087 6.634", "In 4.165 -0.090 6.627", "In -0.011 4.087 6.628", "P 2.077 -0.088 8.109", "P 6.256 4.089 8.111", "P 6.253 -0.092 8.109", "P 2.075 4.085 8.111", "In 2.076 1.997 9.592", "In 6.255 6.177 9.592", "In 2.076 6.177 9.588", "In 6.255 1.997 9.588", "P 4.166 1.997 11.068", "P -0.010 6.178 11.073", "P 4.165 6.177 11.068", "P -0.012 1.996 11.073", "In -0.011 -0.090 12.560", "In 4.166 4.087 12.544", "In 4.166 -0.090 12.551", "In -0.011 4.087 12.549", "P 2.082 -0.089 14.037", "P 6.251 4.088 14.025", "P 6.250 -0.089 14.037", "P 2.080 4.087 14.025", "In 2.083 2.005 15.512", "In 6.249 6.170 15.511", "In 2.083 6.170 15.511", "In 6.249 2.005 15.512", "P 4.166 2.012 17.003", "P -0.011 6.169 16.980", "P 4.166 6.164 17.003", "P -0.010 2.006 16.980", "In -0.010 -0.089 18.446", "In 4.166 4.088 18.511", "In 4.166 -0.089 18.464", "In -0.010 4.088 18.468", "P 2.069 -0.090 19.927", "P 6.276 4.087 19.977", "P 6.263 -0.087 19.926", "P 2.056 4.089 19.976", "In 2.047 1.976 21.432", "In 6.285 6.201 21.432", "In 2.048 6.201 21.436", "In 6.285 1.976 21.436", "P 4.164 1.986 22.862", "P -0.012 6.298 22.974", "P 4.169 6.190 22.862", "P -0.008 1.879 22.974", "Fe -0.010 -0.088 24.314", "In 4.167 4.088 24.301", "In 4.166 -0.088 24.355", "In -0.009 4.089 24.323", "P 1.936 -0.101 25.679", "P 6.241 4.077 25.782", "P 6.397 -0.076 25.679", "P 2.094 4.099 25.782", "In 2.056 1.972 27.190", "In 6.279 6.205 27.190", "In 2.055 6.204 27.238", "In 6.280 1.972 27.238", "As 4.145 1.867 28.780", "As -0.034 6.070 28.825", "As 4.190 6.309 28.780", "As 0.016 2.107 28.825", "In -0.009 -0.088 30.258", "In 4.168 4.088 30.199", "Al 4.168 -0.089 30.283", "Al -0.009 4.088 30.291", "As 2.164 -0.199 31.736", "As 6.322 3.977 31.720", "As 6.172 0.021 31.736", "As 2.014 4.199 31.720", "In 2.086 2.004 33.176", "In 6.250 6.172 33.176", "Al 2.086 6.173 33.216", "Al 6.250 2.002 33.216", "As 4.247 1.910 34.672", "As 0.070 6.081 34.660", "As 4.088 6.266 34.672", "As -0.088 2.094 34.660", "In -0.009 -0.089 36.125", "In 4.168 4.088 36.139", "Al 4.167 -0.089 36.140", "Al -0.009 4.088 36.136", "As 2.164 -0.181 37.602", "As 6.346 3.996 37.605", "As 6.171 0.002 37.602", "As 1.989 4.179 37.605", "In 2.077 1.998 39.070", "In 6.257 6.177 39.070", "Al 2.077 6.177 39.074", "Al 6.257 1.999 39.075", "As 4.255 1.909 40.540", "As 0.078 6.087 40.543", "As 4.079 6.266 40.540", "As -0.098 2.088 40.543", "In -0.010 -0.089 42.012", "In 4.166 4.087 42.009", "Al 4.166 -0.089 42.010", "Al -0.010 4.088 42.011", "As 2.168 -0.179 43.479", "As 6.343 3.998 43.478", "As 6.165 0.000 43.479", "As 1.989 4.177 43.478", "In 2.078 1.999 44.948", "In 6.254 6.175 44.948", "Al 2.078 6.175 44.947", "Al 6.254 1.999 44.947", "As 4.255 1.911 46.416", "As 0.078 6.087 46.416", "As 4.076 6.264 46.417", "As -0.100 2.087 46.416", "In -0.011 -0.090 47.887", "In 4.165 4.087 47.888", "Al 4.165 -0.089 47.883", "Al -0.011 4.087 47.883", "As 2.168 -0.177 49.353", "As 6.345 3.999 49.354", "As 6.162 -0.002 49.353", "As 1.985 4.175 49.354", "In 2.077 1.999 50.825", "In 6.253 6.176 50.825", "Al 2.077 6.176 50.820", "Al 6.253 1.999 50.820", "As 4.257 1.919 52.291", "As 0.080 6.096 52.291", "As 4.073 6.255 52.291", "As -0.103 2.078 52.291", "In -0.012 -0.090 53.781", "In 4.165 4.087 53.781", "Al 4.165 -0.090 53.740", "Al -0.012 4.087 53.740", "As 2.187 -0.168 55.228", "As 6.363 4.008 55.228", "As 6.143 -0.011 55.228", "As 1.966 4.165 55.228", "In 2.076 1.999 56.719", "In 6.253 6.175 56.719", "Al 2.076 6.175 56.675", "Al 6.253 1.999 56.675", "As 4.277 2.022 58.153", "As 0.100 6.199 58.154", "As 4.053 6.151 58.153", "As -0.124 1.974 58.154"]}, "run_times": ["r²SCAN relaxation in our DFT code (160 atoms): 196 s on 16 vCPUs (AMD EPYC).", "search of the dopant's sites with the learned potential PET-MAD (160 atoms): 274 s on 16 vCPUs (AMD EPYC).", "r²SCAN relaxation in our DFT code, 21 runs (160 atoms): 373 to 782 s each on 32 vCPUs (AMD EPYC).", "r²SCAN single point in our DFT code, 12 runs (2 to 160 atoms): 5 to 226 s each on 16 vCPUs (AMD EPYC).", "r²SCAN single point in our DFT code, 8 runs (160 atoms): 419 to 930 s each on 60 vCPUs (AMD EPYC, Intel Xeon).", "r²SCAN single point in our DFT code (160 atoms): 396 s on 32 vCPUs (AMD EPYC).", "HSE06 single point in our DFT code, 2 runs (160 atoms): 152 to 168 s each on 32 vCPUs (AMD EPYC).", "HSE06 single point in our DFT code, 8 runs (160 atoms): 227 to 316 s each on 60 vCPUs (AMD EPYC, Intel Xeon).", "HSE06 single point in our DFT code, 2 runs (2 atoms): 9 to 10 s each on 16 vCPUs (AMD EPYC).", "r²SCAN band edges of a bulk crystal in our DFT code, 4 runs (2 to 8 atoms): 5 to 17 s each on 16 vCPUs (AMD EPYC).", "HSE06 band edges of a bulk crystal in our DFT code, 2 runs (2 to 8 atoms): 9 to 32 s each on 16 vCPUs (AMD EPYC)."]}